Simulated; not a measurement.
{"formula": "Hf4Zn", "space_group": "I4/mmm", "property": "optical response and colour of a metal", "method": {"name": "r²SCAN", "program": "dft", "known_error": "In our tests on 21 metals, its reflectance near 633 nm missed the measured one by 4 percentage points in the median, but by 19 to 28 in copper, TiN and AuAl₂, and in an earlier test by 38 in VN."}, "notes": ["The spectrum is that of independent particles, without local fields or spin–orbit coupling. The free electrons' damping isn't calculated, but taken as 0.1 eV. The transitions between bands are smeared by 0.1 eV, and their lifetimes, which would smooth peaks and dips, are left out.", "A reflectance is a flat surface's at normal incidence, and the colour is that of its mirror reflection in daylight. They and ε are means over polarisations. The film is free-standing and has that mean ε, and the sunlight is AM1.5G. The sphere is far smaller than the wavelength, and a value for a range is a mean over photon energy. The dip is the lowest clear local minimum from 390 to 750 nm, and its place is only rough.", "The lowest plasmon is taken as the first energy at which ε₁ rises through zero with an ε₂ under 2, or under 5 if that zero is sharp. The strongest peak of energy loss can lie far higher. Over 8 eV ε₁ often grazes zero, so the plasmon can be many eV wide, and another zero could have counted. Its energy hasn't been tested against measurement."], "values": {"unscreened_plasma_energy_of_free_electrons_eV": 3.86, "least_unscreened_plasma_energy_over_polarisations_eV": 2.48, "polarisation_of_plasmon_and_onset": "across c", "lowest_plasmon_eV": 16.5, "interband_onset_eV": null, "reflectance_percent": {"450 nm": 46, "550 nm": 50, "633 nm": 51, "650 nm": 52}, "permittivity_at_633_nm": {"ε1": 0.46, "ε2": 18}, "dip_in_reflectance": {"wavelength_nm": 460, "reflectance_percent": 46}, "interband_ε2": {"0.5 eV": 47, "0.75 eV": 40, "1 eV": 38, "1.25 eV": 30, "1.5 eV": 24, "2 eV": 17, "3 eV": 15, "5 eV": 8.9}, "colour_CIELAB": {"L*": 76, "a*": 1, "b*": 3, "C*": 4}, "sunlight_absorbed_by_an_opaque_piece_percent": 44, "daylight_through_a_10_nm_film_percent": 27, "width_of_hyperbolic_range_eV": 0.0, "absorption_of_a_small_sphere_in_water_um2_per_um3": {"400 to 700 nm": 16, "700 to 1350 nm": 5.5}, "mean_interband_ε2_from_800_to_2500_nm": 36}, "structure": {"cell": {"a": 3.222, "c": 19.998}, "sites": [["Hf", "4e", 0, 0, 0.193], ["Hf", "4e", 0, 0, 0.4118], ["Zn", "2a", 0, 0, 0]], "relaxed_in": "r²SCAN", "starting_structure": "a calculated one from the Alexandria database"}, "ground_state": {"method": "r²SCAN", "program": "dft", "energy_above_hull_meV_per_atom": 42, "magnetic_order": "none"}, "notes_on_the_results": {"notes": ["The free electrons' plasma energy is 3.86 eV (4.4 across c and 2.5 along c). The plasmon is given for light polarised across c, where the crystal conducts best. That polarisation's ε₁ first rises through zero at 1.82 eV, but with an ε₂ of 20 that is too damped to count as a plasmon. The lowest zero that is sharp, or has little loss, is the plasmon at 16.50 eV.", "For light polarised across c, the ε₂ of the transitions between bands is already over 1 at 0.3 eV, the lowest energy that is looked at, so no onset is given. A clear window, in which it stays under 1 just above the plasmon, is looked for only where the plasmon lies under 5 eV.", "At 633 nm, depending on the polarisation, it reflects 53% across c and 47% along c, a contrast of 6 points.", "The absorption of a small sphere of it in water has no strong, clear peak between 0.5 and 5 eV, but rises to 55 μm² per μm³ by 5 eV. The sphere's plasmon needs ε₁ near −3.5 and a small ε₂.", "From 0.3 eV, the lowest energy that is looked at, to 0.88 eV, ε₁ is negative for one polarisation and positive for another, and that is the widest of several such stretches. But to count as hyperbolic it has to be larger in size than ε₂ in both, and no such range is 0.05 eV wide. Within that stretch it comes nearest at 0.42 eV, where ε is −77 + 57i across c and 37 + 79i along c."]}, "run_times": {"this_property": ["r²SCAN single point with independent-particle optics (5 atoms, 675 k-points, 111 bands, k·p interpolation between the k-points): 47 s on 4 vCPUs (AMD EPYC)."]}}